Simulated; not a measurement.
{"formula": "Tb", "space_group": "P6_3/mmc", "property": "the thermal expansion, the Grüneisen parameter, and the volume and bulk modulus when warm", "method": {"name": "quasi-harmonic phonons, starting from the crystal as relaxed in r²SCAN", "program": "The DFT code; the learned potential PET-OMat", "settings": {"functional": "PBEsol", "axes": false}, "run_in": "PBEsol", "by_quantity": ["bulk modulus: PBEsol, Reuss's bound at 300 K, on the crystal relaxed again in that", "Grüneisen parameter: PBEsol, quasi-harmonic to first order, at 300 K, on the crystal relaxed again in that", "heat capacity: PBEsol, quasi-harmonic to first order, at constant pressure, with the electrons' part, if any, at 300 K, on the crystal relaxed again in that", "linear thermal expansion: PBEsol, quasi-harmonic to first order, at 300 K, on the crystal relaxed again in that; a mean over directions", "mean linear thermal expansion: PBEsol, quasi-harmonic to first order, on the crystal relaxed again in that; a mean over directions"], "in_general": "Phonons at a few wavevectors are calculated with the crystal pulled and pushed, after relaxing it in the chosen functional. Grüneisen's relation gives the expansion, at the volume of 0 K. Further anharmonicity and magnetic disorder are left out. For 50 simple crystals at 300 K, PBEsol and r²SCAN were typically 5–10% off measurement, and one time in ten a quarter off (Adachi, 2009; Corruccini and Gniewek, 1961; others). The DFT code gives the forces and stresses. Our own scripts take the compliance and the phonons by finite differences, and sum over the modes. Learned potentials, on structures that they relaxed, usually guide the choice of wavevectors and swelling.", "caveats": ["Learned potentials only chose its wavevectors and screened its stability.", "This first-order formula was chosen here over the full quasi-harmonic one because it matched measured expansions better, and this crystal may have been among those compared.", "Our PAW files hold the 4f electrons of Tb in the core, as those of a trivalent ion, so its 4f moments and levels are left out unless a method treats that shell by name."]}, "structure": {"cell": {"a": 3.625, "c": 5.783}, "sites": [["Tb", "2c", "1/3", "2/3", 0.25]], "relaxed_in": "r²SCAN", "starting_structure": "a measured one from the Crystallography Open Database"}, "values": {"mean_linear_thermal_expansion_at_300_K_by_PBEsol_in_10⁻⁶/K": 6.7, "mean_linear_thermal_expansion_from_300_to_1000_K_by_PBEsol_in_10⁻⁶/K": 7.5, "mean_Grüneisen_parameter_at_300_K_by_PBEsol": 0.59, "thermal_pressure_coefficient_at_300_K_by_PBEsol_in_MPa/K": 0.83, "Reuss_bulk_modulus_at_300_K_by_PBEsol_in_GPa": "40.4 (and 41.0 at 0 K without vibrations)", "heat_capacity_at_constant_pressure_at_300_K_by_PBEsol_in_J/(K·mol_of_atoms)": 25.9, "volume_at_300_K_with_vibrations_by_PBEsol_in_Å³_per_atom": "30.65 (and 30.47 without them)", "mean_linear_thermal_expansion_at_300_K_in_the_full_quasi-harmonic_approximation_by_PBEsol_in_10⁻⁶/K": 6.9, "share_of_the_positive_part_of_the_expansion_at_300_K_that_modes_with_a_negative_Grüneisen_parameter_cancel_by_PBEsol_in_%": 7}, "notes_on_the_results": {"notes": ["Thermal expansion, quasi-harmonic to first order, in the DFT code with PBEsol, after relaxing the crystal again in that method, to 30.47 Å³ per atom. There it has lost its moments, so these are the phonons of another electronic state. The phonons are frozen waves at 14 special wavevectors, in supercells of up to 12 atoms, with the crystal pulled and pushed by up to 0.8%. As a check, a set that samples the zone more coarsely (4 special wavevectors, in supercells of up to 8 atoms) gives a mean coefficient of 7.0 × 10⁻⁶/K and a mean Grüneisen parameter of 0.61. Both sets were chosen by the learned potential PET-OMat, which gives 5.1 × 10⁻⁶/K for the mean coefficient, on a structure that the potential relaxed and DFT didn't.", "At 300 K the mean linear coefficient is 6.7 × 10⁻⁶/K. The mean coefficient is 5.6 at 100 K, 6.4 at 200 K, 7.0 at 400 K, 7.2 at 500 K, 7.6 at 700 K, 8.1 at 1000 K and 8.7 at 1300 K, and averages 7.5 from 300 to 1000 K. The modes and the stiffness are kept as at 0 K, so a real crystal's coefficient usually rises further when hot.", "At 300 K the coefficient is the mean Grüneisen parameter, 0.59, times the heat capacity, 1.40 J/(K cm³), over three times the bulk modulus, 40.9 GPa by Reuss's bound, all at the volume that zero-point motion gives at 0 K. The first two multiply to the thermal pressure coefficient, by which the pressure rises at fixed volume: 0.83 MPa/K. The full quasi-harmonic approximation, which lets the crystal soften as it swells and here, as a simplification, takes each frequency as a straight line in the strain, gives 6.9 × 10⁻⁶/K, which is no surer.", "The lowest third of the modes, at 50 cm⁻¹ on average, have a Grüneisen parameter of 0.06, and add 0.2 × 10⁻⁶/K to the mean coefficient. For the middle third (77 cm⁻¹) those are 0.57 and 2.1, and for the highest (99 cm⁻¹) 1.08 and 3.9. In the coarser set of wavevectors the parameters differ from these by up to 0.07, and the frequencies by up to 1%. The electrons add 0.5 × 10⁻⁶/K to the mean coefficient. Modes with a negative Grüneisen parameter cancel 7% of what the rest adds. In the coarser set that share is 5%.", "Zero-point motion changes the static crystal's volume by +0.12%, and warming to 300 K by a further +0.48%, which makes 30.65 Å³ per atom. That takes the bulk modulus from the static crystal's 41.0 GPa to 40.4. The heat capacity at 300 K is 25.9 J/(K·mol of atoms) at constant volume, and 25.9 at constant pressure. Of each, 1.2 is the electrons'.", "The calculated modes' frequencies follow, in cm⁻¹ at the volume of 0 K, with each one's Grüneisen parameter under an even pressure in brackets. At q = (0, 0, 1/6), which stands for 1.9% of the zone: 2 × 16 (−0.15), 30 (0.98), 2 × 58 (−0.40), 105 (1.14). At A, which stands for 0.9% of the zone: 4 × 44 (−0.19), 2 × 84 (1.17). At q = (1/6, 0, 1/6), which stands for 11.1% of the zone: 33 (0.22), 34 (0.30), 56 (0.90), 64 (−0.14), 72 (0.34), 106 (1.07). At q = (1/6, 0, 1/2), which stands for 5.6% of the zone: 2 × 54 (0.20), 2 × 57 (0.56), 2 × 88 (1.05). At q = (1/3, 0, 1/6), which stands for 11.1% of the zone: 50 (−0.10), 50 (0.15), 83 (0.33), 86 (0.99), 89 (1.01), 104 (1.04). At q = (1/3, 0, 1/2), which stands for 5.6% of the zone: 2 × 64 (0.56), 2 × 67 (0.36), 2 × 102 (1.28). At q = (1/2, 0, 1/6), which stands for 5.6% of the zone: 55 (−0.26), 59 (0.13), 85 (1.03), 95 (0.49), 97 (1.32), 104 (1.15). At L, which stands for 2.8% of the zone: 2 × 65 (0.22), 2 × 73 (0.21), 2 × 104 (1.63). At q = (1/6, 1/6, 1/6), which stands for 11.1% of the zone: 45 (−0.02), 51 (0.43), 69 (0.40), 82 (0.61), 88 (0.99), 105 (0.90). At q = (1/6, 1/6, 1/2), which stands for 5.6% of the zone: 2 × 56 (0.50), 2 × 73 (0.66), 2 × 98 (1.13). At q = (1/3, 1/6, 1/6), which stands for 22.2% of the zone: 53 (−0.24), 66 (0.40), 76 (0.42), 90 (0.68), 100 (1.33), 102 (0.92). At q = (1/3, 1/6, 1/2), which stands for 11.1% of the zone: 2 × 51 (−0.35), 2 × 86 (0.70), 2 × 104 (1.37). At q = (1/3, 1/3, 1/6), which stands for 3.7% of the zone: 2 × 62 (0.13), 2 × 88 (0.81), 94 (0.67), 102 (1.22). At H, which stands for 1.9% of the zone: 2 × 40 (−1.82), 2 × 98 (1.04), 2 × 102 (1.21). Here q is in the reciprocal axes of the conventional cell.", "In DFT the crystal is stable at the wavevectors that were calculated, near the volume that zero-point motion gives it, and hasn't been tested elsewhere. The electrons are smeared by 0.25 eV, which can hide an instability that comes from states near the Fermi level. The crystal is stable throughout the zone in the learned potential PET-OMat, on a structure that the potential relaxed and DFT didn't. Left out are defects, melting and other changes of phase, and any anharmonicity beyond the modes' shift with strain."]}, "run_times": {"this_calculation": ["PBEsol single point, 61 runs: from 4 s (2 atoms, 196 k-points, spin-polarised) to 50 s (12 atoms, 100 k-points) on 4 vCPUs (Intel Xeon), summing to 31 min.", "PBEsol relaxation, 4 runs (2 atoms): from 18 s (1,764 k-points, 6 steps) to 30 s (4,332 k-points, spin-polarised, 2 steps) on 4 vCPUs (Intel Xeon), summing to 1.7 min.", "The learned potential PET-OMat, relaxation, and quasi-harmonic phonons in supercells (2-atom unit cell): 13 s on 4 vCPUs (Intel Xeon).", "Together these used 2.2 vCPU-hours."]}}